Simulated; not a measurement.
{"fragment": "Rh(acac)(CO)2", "formula": "RhC7H7O4", "covered_by": "NH*, 9 in the cell, or 5.7 a nm²", "abbreviations": {"acac": "acetylacetonate, C5H7O2"}, "face": "Rh(111)", "about": "Part of a network of reactions for the thermal atomic layer deposition of Rh on itself. The slab was cut from the crystal at rev-vdW-DF2's lattice (a = 3.811 Å), and is 6.6 Å thick, with its lowest 50% of atoms held. In rev-vdW-DF2's tests of this slab with Cl, CO and an adatom, a finer k-mesh than the energies' moved an energy of adsorption by up to 0.01 eV (0.6%), a wider cell (where the site was the same) by 0.04 eV (2.1%), and more held layers by 0.06 eV (3.0%), where the percentages are of those energies' mean size. The clean slab has no moment in rev-vdW-DF2, but r²SCAN+rVV10 has a magnetic state that is 3 meV an atom lower, which isn't used.", "method": "Plane-wave PAW DFT in our DFT code. rev-vdW-DF2 made the structures and vibrations, from starts that learned potentials proposed, and r²SCAN+rVV10, optB88-vdW and RPBE are single points on those structures. optB88-vdW is close kin to rev-vdW-DF2, so their agreement shows little. RPBE has no dispersion, so it binds large fragments too weakly, to the slab and to each other. A star marks what is adsorbed. Energies are electronic, with no zero-point energy unless they say so. PET-MAD ran with D3 dispersion. The slab is Rh100, with its lowest 50 atoms held, in a cell of 1.57 nm² by 25 Å, with a dipole correction. Its k-mesh is 2×2 shifted for structures and 3×3 for energies, which are extrapolated from a Gaussian smearing of 0.2 eV. Each energy had a search for lower electronic states. rev-vdW-DF2's also tested for a magnet, and the other methods have spin only where it found one. In a bond or a structure the slab's atoms are marked (s) and the layer's (l), and z is from the slab's highest atom under the layer alone. Atoms count as bonded within 1.22 times the sum of their covalent radii plus 0.1 Å, and hollows of different stacking aren't told apart. Wavenumbers are with the slab held still, so by the reduced mass the stretch of a bond to one of its atoms is too low, by up to about half where that atom is much the lighter. The layer is held still too, so the stretch of a heavy atom's bond to one of its light atoms can be several times too low. The layer's copies are spectators, and whatever the equation names is added to them. Every structure has that same count, which stay whole on the slab but are arranged anew, and its energy is taken against the layer alone, as its own search arranged it, which needn't be the lowest way. What is added can squeeze the spectators into the rest of a small cell, which can cost more than on a wide face at this coverage. Only a metal atom that is added, bare or in a complex, may bond to spectators, and not if one of its ligands is their like. Any other bond to one counts as another species, and so as another step. Whether such a layer would form, or last at a process's temperature, isn't tested here.", "the_layer_alone_in_rev-vdW-DF2": {"copies_by_their_bonds": {"N to 3 Rh": 9}}, "known_errors": ["Against 9 binding energies of H, O and small molecules on Ru, Rh and Ir, derived from measurements, the mean absolute error was 0.33 eV (29% of the mean size) in rev-vdW-DF2, 0.49 (43%) in r²SCAN+rVV10, 0.33 (29%) in optB88-vdW and 0.29 (25%) in RPBE. In rev-vdW-DF2, all of them were too strong. RPBE's error is mostly that of NH₃ and two alkanes, which it binds too weakly or not at all. In rev-vdW-DF2, 7 differences between them of over 0.2 eV (0.61 on average) were 25% off, and 100% had the right sign. So rev-vdW-DF2 missed our pass mark (0.2 eV and 25%, with differences under 50% off and 85% right in sign). Trends between faces are barely tested. No measured case had a halogen, a precursor or a large ligand, or was on Mo or a compound.", "In all 26 whole reactions that were checked against tabulated enthalpies (of metal halides, carbonyls and RuO₄), all four methods put the way from the gaseous precursor to the film too far uphill, by a mean 1.6 to 1.9 eV a molecule (47% to 57% of the mean size). Their spread doesn't show this error, and how it's shared among the steps is unknown.", "That check is of clean faces. Among spectators only two values were checked, water's binding among O on Ru and CO's barrier to burning among O on Rh (with 0.44 of a layer, against the measured 0.5), and the mean absolute error was 0.18 eV (20% of the mean size) in rev-vdW-DF2, 0.33 (37%) in r²SCAN+rVV10, 0.18 (21%) in optB88-vdW and 0.27 (30%) in RPBE. These are too few for a pass.", "A lower arrangement may exist. A fragment that is no step's reactant has seldom had such a start.", "Of 161 random states and tops on covered faces, a search twice as long from another seed found one lower by over 0.1 eV for 29 (18%), by 1.12 eV at most, and only a higher one for 25. It found one for 1 of the 2 that had none.", "In 14 random cases with no spin in the narrower cells, VASP's r²SCAN+rVV10 gave the saddles' heights over their two ends within 0.008 eV of this program's on average (1.0% of their mean size), and 0.04 eV at worst."], "search": "The learned potential PET-MAD relaxed 56 starts, and then 32 changes to the lowest. The starts brought the free molecule down onto the layer or into a hole in it, or took its poses from the clean face, so a lower form may lie behind a barrier. Another learned potential relaxed the lowest again. DFT relaxed 6 of the proposed structures. The given state is from one that was taken from the path of a step.", "reaction": "Rh(acac)(CO)2(g) → Rh(acac)(CO)2*", "its_energy_eV": {"covered": {"rev-vdW-DF2": -2.42, "r²SCAN+rVV10": -2.94, "optB88-vdW": -2.53, "RPBE": -0.19, "range": "2.75 eV, 136% of their mean size (0.52 eV without RPBE)", "signs": "agree"}, "clean": {"rev-vdW-DF2": -3.27, "r²SCAN+rVV10": -3.95, "optB88-vdW": -3.27, "RPBE": -0.67}}, "rise_from_the_clean_face_eV": {"rev-vdW-DF2": 0.85, "r²SCAN+rVV10": 1.01, "optB88-vdW": 0.74, "RPBE": 0.48, "range": "0.53 eV, 69% of their mean size (0.27 eV without RPBE)", "signs": "agree"}, "entrance": "PET-MAD pressed the molecule through the layer onto the slab and lifted it off in several ways, and DFT relaxed only the highest point of the lowest one or two, with the height of its centre held and springs that keep its bonds from stretching far, which can raise it. A point whose layer then moved by over 0.8 Å is passed over, so the easiest way in may be lower. It lay 3.1 Å from the slab, and at -0.61 eV against the free molecule in rev-vdW-DF2. So no clear barrier over the gas was seen, but the potential may hide one further in.", "in_rev-vdW-DF2": {"bonded": "Rh to 3 Rh; C to 1 Rh (×2)", "bonded_on_the_clean_face": "Rh to 3 Rh; C to 1 Rh (×4); O to 1 Rh", "bonds_to_the_slab_Å": {"Rh1–Rh(s)": [2.62, 2.71, 2.73], "C16–Rh(s)": [1.93], "C18–Rh(s)": [1.93]}, "own_bonds_Å": {"C2–C6": 1.51, "Rh1–O7": 2.09, "C6–O7": 1.28, "C6–C8": 1.41, "C8–C10": 1.41, "C10–C11": 1.51, "Rh1–O15": 2.08, "C10–O15": 1.28, "Rh1–C16": 2.02, "C16–O17": 1.19, "Rh1–C18": 2.01, "C18–O19": 1.19}, "bader_charge_e": -0.5, "bader_charges_e": {"Rh1": 0.64, "C2": 0.0, "C6": 0.77, "O7": -1.09, "C8": -0.08, "C10": 0.77, "C11": 0.01, "O15": -1.09, "C16": 0.83, "O17": -1.11, "C18": 0.82, "O19": -1.12}, "work_function_eV": {"the_layer_alone": 3.68, "with_it": 3.91}, "wavenumbers_cm-1": "40 52 61 66 77 92 105 123 126 129 138 168 190 218 230 240 244 263 395 405 406 416 434 469 488 529 536 577 641 664 772 920 928 1003 1007 1012 1017 1180 1244 1337 1338 1386 1414 1418 1427 1441 1497 1530 1762 1781 2914 2918 2994 2996 3040 3042 3091", "to_the_nearest_spectators_Å": ["C8–H(l) 2.25", "H5–H(l) 2.52", "O7–H(l) 2.59"], "structure_Å": "Rh1 0.00 0.00 2.12; C2 -3.86 -0.81 3.98; H3 -3.61 -1.79 4.42; H4 -4.51 -0.25 4.67; H5 -4.40 -0.99 3.03; C6 -2.60 -0.06 3.64; O7 -1.72 -0.75 3.02; C8 -2.49 1.30 3.98; H9 -3.31 1.73 4.56; C10 -1.42 2.16 3.67; C11 -1.50 3.62 4.05; H12 -1.62 4.20 3.12; H13 -0.55 3.93 4.51; H14 -2.33 3.83 4.73; O15 -0.36 1.84 3.03; C16 0.58 -1.93 1.94; O17 0.84 -2.68 2.82; C18 1.88 0.69 1.97; O19 2.62 0.94 2.86; Rh(s) 0.35 -1.70 0.03; Rh(s) -1.01 0.65 -0.21; Rh(s) 1.65 0.67 0.05; H(l) -3.54 2.08 2.15; H(l) -6.34 -2.35 2.19; H(l) -2.33 -3.10 2.10"}, "run_times": ["a search for a fragment's layers with the learned potential PET-MAD (162 atoms): 2,649 s on 16 vCPUs (AMD EPYC).", "anneals by molecular dynamics, and relaxations with a learned potential, and not DFT (118 atoms): 111 s on one shared H100.", "relaxations with a learned potential, and not DFT, 2 runs (118 to 137 atoms): 1 to 2 s each on one shared H100.", "rev-vdW-DF2 relaxation of a slab in our DFT code, 10 runs (118 to 137 atoms): 83 to 1,227 s each on 16 vCPUs (AMD EPYC, Intel Xeon).", "rev-vdW-DF2 single point on a slab in our DFT code, with a search for lower electronic states, 7 runs (118 to 137 atoms): 56 to 1,758 s each on 16 vCPUs (AMD EPYC).", "a search for a fragment's poses with the learned potential PET-MAD (119 atoms): 940 s on 16 vCPUs (AMD EPYC).", "a search for a fragment's poses among spectators with the learned potential PET-MAD, 2 runs (137 atoms): 1,206 to 1,272 s each on 16 vCPUs (AMD EPYC, Intel Xeon).", "r²SCAN+rVV10 single point on a slab in our DFT code, with a search for lower electronic states, 4 runs (118 to 137 atoms): 341 to 690 s each on 16 vCPUs (AMD EPYC).", "optB88-vdW single point on a slab in our DFT code, with a search for lower electronic states, 4 runs (118 to 137 atoms): 131 to 200 s each on 16 vCPUs (AMD EPYC).", "RPBE single point on a slab in our DFT code, with a search for lower electronic states, 4 runs (118 to 137 atoms): 106 to 154 s each on 16 vCPUs (AMD EPYC).", "rev-vdW-DF2 force constants of an adsorbate by finite differences in our DFT code, 4 runs (137 atoms): 1,709 to 1,969 s each on 16 vCPUs (AMD EPYC).", "rev-vdW-DF2 relaxation with a molecule's height held in our DFT code, with the learned potential PET-MAD choosing the steps, 2 runs (137 atoms): 518 to 762 s each on 16 vCPUs (AMD EPYC)."]}